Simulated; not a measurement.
{"formula": "SrPb4S5", "space_group": "Immm", "property": "refractive index and optical absorption", "method": {"name": "r²SCAN with spin–orbit coupling, by independent particles, with the shift that would give HSE06's gap without the coupling, and without excitons, local fields or phonons", "program": "dft", "known_error": "In our tests it missed 15 measured gaps of compounds of Tl, Pb or Bi by 0.4 eV on average, mostly too low, and eight refractive indices were 4% too high."}, "notes": ["Each transition is smeared by 0.1 eV, which limits how well an onset is placed.", "The remaining notes are on the crystal's structure and ground state.", "Without spin–orbit coupling, the gap in r²SCAN+rVV10 of a compound of Pb, Bi or Po can be far wider than the real one, as it is in PbTe and Bi₂Te₃.", "With spin–orbit coupling a gap in r²SCAN+rVV10 is usually too narrow, so it needn't be nearer the real one than the gap without."], "structure": {"cell": {"a": 4.215, "b": 5.954, "c": 21.088}, "sites": [["Sr", "2a", 0, 0, 0], ["Pb", "4i", 0, 0, 0.2004], ["Pb", "4i", 0, 0, 0.3996], ["S", "2d", 0.5, 0, 0.5], ["S", "4j", 0.5, 0, 0.1], ["S", "4j", 0.5, 0, 0.3002]], "relaxed_in": "r²SCAN+rVV10", "starting_structure": "a calculated one from the Alexandria database"}, "values": {"refractive_index_at_long_wavelengths": 3.54, "electronic_permittivity": 12.6, "refractive_index_at_589_nm": 4.3, "refractive_index_at_589_nm_by_polarisation": {"along a": 4.15, "along b": 4.7, "along c": 4.04}, "birefringence_at_long_wavelengths": 0.284, "birefringence_at_589_nm": 0.653, "abbe_number": null, "onset_of_direct_absorption_at_1_per_μm_eV": 0.95, "onset_above_band_gap_eV": 0.09, "onset_of_direct_absorption_at_10_per_μm_eV": 1.82, "direct_absorption_at_589_nm_per_μm": 22, "efficiency_of_an_ideal_solar_cell_0.5_μm_thick_by_direct_absorption_percent": 26.5}, "ground_state": {"method": "r²SCAN+rVV10", "program": "dft", "energy_above_hull_meV_per_atom": 5, "magnetic_order": "none"}, "notes_on_the_results": {"notes": ["Every transition is moved up by 0.21 eV, which without the coupling would make the least direct gap 1.46 eV, as in HSE06. The coupling narrows r²SCAN's least direct gap by 0.59 eV, to 0.66 eV, which the shift makes 0.87 eV. It narrows r²SCAN's band gap by 0.59 eV, and the same change turns the 1.45 eV in HSE06 into 0.86 eV.", "The polarisations' onsets lie close together: their spread, from where one reaches 1 per μm to where all do, is 0.07 eV.", "Up to 8 eV, the mean ε₂, smoothed by 0.1 eV, has a peak of 20 at 3.4 eV.", "Light of 589 nm lies above the direct gap, so the index there is the real part of a complex one, which we haven't tested and which can change fast with the wavelength. The mean index doesn't rise from 656 nm to 486, where it is 4.26 and 3.90, so it has no Abbe number.", "Sunlight (AM1.5G) offers 52.1 mA/cm² above the band gap of 0.86 eV, of which a film 500 nm thick on a mirror, with no reflection at its front, absorbs 50.0. With only the radiative loss of a perfect absorber with that gap, a film's efficiency would be 26.5%.", "Without the coupling, by the same functional and shift, absorption would reach 1 per μm at 1.59 eV, which is 0.14 eV above its band gap of 1.45 eV; the spread between polarisations would be 0.22 eV; at 589 nm the absorption would be 6.5 per μm and the index 3.91; a film's efficiency would be 28.0%."]}, "run_times": {"this_property": ["r²SCAN single point, 2 runs (10 atoms): 9 s (40 k-points) and 10 s (200 k-points) on 4 vCPUs (Intel Xeon).", "r²SCAN single point with band energies, 3 runs (10 atoms, 40 k-points): from 12 s (bands at 9 k-points) to 22 s (bands at 61 k-points) on 4 vCPUs (Intel Xeon), summing to 55 s.", "HSE06 single point with band energies (10 atoms, 64 k-points, bands at 4 k-points): 27 s on 16 vCPUs (Intel Xeon).", "r²SCAN+SOC single point with band energies (10 atoms, 40 k-points, with a search for the band edges over many further k-points): 11 s on 16 vCPUs (Intel Xeon).", "r²SCAN+SOC single point with independent-particle optics (10 atoms, 120 k-points, 3,240-point k-mesh for the optics, 202 bands): 8.8 min on 16 vCPUs (Intel Xeon).", "r²SCAN single point with independent-particle optics (10 atoms, 120 k-points, 3,240-point k-mesh for the optics, 101 bands): 71 s on 16 vCPUs (Intel Xeon).", "r²SCAN single point with independent-particle optics (10 atoms, 64 k-points, 101 bands, k·p interpolation between the k-points): 94 s on 4 vCPUs (Intel Xeon).", "Together these used 3.0 vCPU-hours."]}}